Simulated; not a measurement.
{"material": "amorphous Hf₀.₇Ge₀.₃O₂ on GaN", "family": "amorphous insulators on GaN and silicon carbide", "design": {"channel": "GaN", "host": "Hf", "guest": "Ge", "share": 0.3, "nitrogen": 0}, "what": "one periodic stack of amorphous Hf₀.₇Ge₀.₃O₂ and GaN(0001), with two interfaces", "formula": "Ga120Hf26Ge11H18N120O83", "method": "Quenched from the melt with the learned potential PET-MAD, and partly relaxed in r²SCAN with the channel's inner planes held. The barriers use this stack's line-up, HSE06 edges for the channel, and dielectric-dependent PBE0 edges for the vibrating glass. The channel is two mirrored halves, whose backs are capped with hydrogen and face each other across a gap.", "check_against_measurements": {"summary": "Barriers for holes were compared with 18 photoemission values from three groups, mostly of simple oxides on GaN. A change of insulator within one group's values was 0.63 eV off, against 1.03 eV for predicting no change, but among the metal oxides alone it was hardly better than predicting no change. Barriers for electrons failed the same check (1.6 eV off, no better than no change), and oxynitrides, the interface's own dipole and the other properties are unchecked.", "properties": {"barrier for holes": {"bar": "missed, with an error in a change of 0.63 eV, where 0.5 was allowed and predicting no change gives 1.03", "least_change_taken_as_resolved": "0.65 eV"}}, "failed": {"barrier for electrons": "an error in a change of 1.63 eV, against a bar of 0.50 and 1.60 for predicting no change"}}, "known_limit": "Against 12 measured cases on GaN and SiC, ten of this method's conduction edges were within about 0.8 eV, as often high as low. MgO's was about 3 eV too low, and that of an oxide of Al and Ti 1.5 eV too high. So a change in the barrier for electrons between insulators was no better than predicting none.", "caveats": ["By our own rule, a cell is partly crystallised if its cations' strongest Bragg peak is over half a perfect crystal's. Glassy ones have 0.15 to 0.4 of it, and some lie between.", "The hybrid's gaps of these glasses can miss those of real films by about 2 eV either way. Silica's is 9.9 eV against a measured 8.9 (Afanas'ev and Stesmans, 2000), and MgO's barriers on GaN are 2.3 eV for holes and 0.1 for electrons, against a measured 1.2 and 2.8 (Supardan and colleagues, 2019)."], "against_photoemission": "This very pair wasn't compared. In the check's HfO₂ on GaN, the barrier for holes is 0.31 eV above the median of 2 series of measurements (whose values span 1.3 eV). This design may miss by another amount.", "quench_ps": 13.8, "partly_crystallised": false, "strongest_bragg_peak_of_the_cations": 0.263, "barriers_ev": {"electrons": 1.416, "holes": 1.488}, "r2scan_gap_at_one_k_point_ev": 2.415, "largest_force_left_ev_angstrom": 0.096, "structure_from_learned_potential": {"lattice_angstrom": [[9.567, 5.524, 0.0], [-9.567, 5.524, 0.0], [0.0, 0.0, 46.168]], "sites_fractional": [["Ga", 0.9955, 0.5006, 0.6138], ["Ga", 0.1663, 0.8377, 0.6069], ["Ga", 0.9994, 0.9954, 0.6061], ["Ga", 0.1697, 0.3325, 0.6105], ["Ga", 0.3281, 0.6628, 0.606], ["Ga", 0.3363, 0.1704, 0.6077], ["Ga", 0.5045, 0.5005, 0.6077], ["Ga", 0.6632, 0.832, 0.6053], ["Ga", 0.5003, 0.0019, 0.6063], ["Ga", 0.6644, 0.3298, 0.6049], ["Ga", 0.8366, 0.6685, 0.6092], ["Ga", 0.8326, 0.1687, 0.6065], ["N", 0.1599, 0.6646, 0.5953], ["N", 0.3364, 0.004, 0.5934], ["N", 0.1667, 0.1655, 0.5946], ["N", 0.3347, 0.498, 0.5944], ["N", 0.4967, 0.8329, 0.593], ["N", 0.4994, 0.3336, 0.5924], ["N", 0.67, 0.6691, 0.594], ["N", 0.8323, 0.0006, 0.5936], ["N", 0.6663, 0.1641, 0.5923], ["N", 0.8329, 0.4987, 0.595], ["N", 0.9995, 0.832, 0.5921], ["N", 0.0033, 0.3375, 0.5965], ["Ga", 0.1643, 0.6657, 0.5524], ["Ga", 0.3336, 0.0008, 0.5513], ["Ga", 0.167, 0.167, 0.552], ["Ga", 0.3336, 0.499, 0.5519], ["Ga", 0.4994, 0.8334, 0.5509], ["Ga", 0.4995, 0.3332, 0.5509], ["Ga", 0.6677, 0.6665, 0.5516], ["Ga", 0.8335, 0.0003, 0.5512], ["Ga", 0.6666, 0.1661, 0.5506], ["Ga", 0.8347, 0.5007, 0.5524], ["Ga", 0.9996, 0.8328, 0.5509], ["Ga", 0.0015, 0.3354, 0.553], ["N", 0.0, 0.5, 0.5376], ["N", 0.1667, 0.8333, 0.5376], ["N", 0.0, 0.0, 0.5376], ["N", 0.1667, 0.3333, 0.5376], ["N", 0.3333, 0.6667, 0.5376], ["N", 0.3333, 0.1667, 0.5376], ["N", 0.5, 0.5, 0.5376], ["N", 0.6667, 0.8333, 0.5376], ["N", 0.5, 0.0, 0.5376], ["N", 0.6667, 0.3333, 0.5376], ["N", 0.8333, 0.6667, 0.5376], ["N", 0.8333, 0.1667, 0.5376], ["Ga", 0.0, 0.5, 0.4952], ["Ga", 0.1667, 0.8333, 0.4952], ["Ga", 0.0, 0.0, 0.4952], ["Ga", 0.1667, 0.3333, 0.4952], ["Ga", 0.3333, 0.6667, 0.4952], ["Ga", 0.3333, 0.1667, 0.4952], ["Ga", 0.5, 0.5, 0.4952], ["Ga", 0.6667, 0.8333, 0.4952], ["Ga", 0.5, 0.0, 0.4952], ["Ga", 0.6667, 0.3333, 0.4952], ["Ga", 0.8333, 0.6667, 0.4952], ["Ga", 0.8333, 0.1667, 0.4952], ["N", 0.1667, 0.6667, 0.4814], ["N", 0.3333, 1.0, 0.4814], ["N", 0.1667, 0.1667, 0.4814], ["N", 0.3333, 0.5, 0.4814], ["N", 0.5, 0.8333, 0.4814], ["N", 0.5, 0.3333, 0.4814], ["N", 0.6667, 0.6667, 0.4814], ["N", 0.8333, 1.0, 0.4814], ["N", 0.6667, 0.1667, 0.4814], ["N", 0.8333, 0.5, 0.4814], ["N", 0.0, 0.8333, 0.4814], ["N", 1.0, 0.3333, 0.4814], ["Ga", 0.1667, 0.6667, 0.439], ["Ga", 0.3333, 1.0, 0.439], ["Ga", 0.1667, 0.1667, 0.439], ["Ga", 0.3333, 0.5, 0.439], ["Ga", 0.5, 0.8333, 0.439], ["Ga", 0.5, 0.3333, 0.439], ["Ga", 0.6667, 0.6667, 0.439], ["Ga", 0.8333, 1.0, 0.439], ["Ga", 0.6667, 0.1667, 0.439], ["Ga", 0.8333, 0.5, 0.439], ["Ga", 0.0, 0.8333, 0.439], ["Ga", 1.0, 0.3333, 0.439], ["N", 0.0, 0.5, 0.4251], ["N", 0.1667, 0.8333, 0.4251], ["N", 0.0, 0.0, 0.4251], ["N", 0.1667, 0.3333, 0.4251], ["N", 0.3333, 0.6667, 0.4251], ["N", 0.3333, 0.1667, 0.4251], ["N", 0.5, 0.5, 0.4251], ["N", 0.6667, 0.8333, 0.4251], ["N", 0.5, 0.0, 0.4251], ["N", 0.6667, 0.3333, 0.4251], ["N", 0.8333, 0.6667, 0.4251], ["N", 0.8333, 0.1667, 0.4251], ["Ga", 0.0, 0.5, 0.3827], ["Ga", 0.1667, 0.8333, 0.3827], ["Ga", 0.0, 0.0, 0.3827], ["Ga", 0.1667, 0.3333, 0.3827], ["Ga", 0.3333, 0.6667, 0.3827], ["Ga", 0.3333, 0.1667, 0.3827], ["Ga", 0.5, 0.5, 0.3827], ["Ga", 0.6667, 0.8333, 0.3827], ["Ga", 0.5, 0.0, 0.3827], ["Ga", 0.6667, 0.3333, 0.3827], ["Ga", 0.8333, 0.6667, 0.3827], ["Ga", 0.8333, 0.1667, 0.3827], ["N", 0.1667, 0.6667, 0.3688], ["N", 0.3333, 1.0, 0.3688], ["N", 0.1667, 0.1667, 0.3688], ["N", 0.3333, 0.5, 0.3688], ["N", 0.5, 0.8333, 0.3688], ["N", 0.5, 0.3333, 0.3688], ["N", 0.6667, 0.6667, 0.3688], ["N", 0.8333, 1.0, 0.3688], ["N", 0.6667, 0.1667, 0.3688], ["N", 0.8333, 0.5, 0.3688], ["N", 0.0, 0.8333, 0.3688], ["N", 1.0, 0.3333, 0.3688], ["H", 0.3333, 1.0, 0.3468], ["H", 0.1667, 0.1667, 0.3468], ["H", 0.3333, 0.5, 0.3468], ["H", 0.5, 0.8333, 0.3468], ["H", 0.6667, 0.6667, 0.3468], ["H", 0.6667, 0.1667, 0.3468], ["H", 0.8333, 0.5, 0.3468], ["H", 0.0, 0.8333, 0.3468], ["H", 1.0, 0.3333, 0.3468], ["Ga", 0.0026, 0.4977, 0.0003], ["Ga", 0.1703, 0.8341, 0.0012], ["Ga", 0.0044, 0.9982, 0.9995], ["Ga", 0.1676, 0.336, 0.001], ["Ga", 0.3386, 0.6657, 0.0011], ["Ga", 0.3374, 0.1724, 0.0003], ["Ga", 0.5026, 0.5022, 0.0024], ["Ga", 0.6698, 0.8325, 0.0034], ["Ga", 0.4976, 0.9961, 0.9974], ["Ga", 0.6695, 0.3337, 0.9975], ["Ga", 0.8379, 0.6674, 0.0009], ["Ga", 0.8366, 0.1601, 0.9958], ["N", 0.1707, 0.6658, 0.014], ["N", 0.3358, 0.0037, 0.0132], ["N", 0.1683, 0.1679, 0.0135], ["N", 0.336, 0.5009, 0.0153], ["N", 0.501, 0.835, 0.0144], ["N", 0.5042, 0.3344, 0.014], ["N", 0.6715, 0.6647, 0.0154], ["N", 0.8395, 0.0002, 0.0138], ["N", 0.6683, 0.1633, 0.0103], ["N", 0.8351, 0.4972, 0.0135], ["N", 0.0049, 0.8349, 0.0147], ["N", 0.995, 0.3286, 0.0135], ["Ga", 0.167, 0.6662, 0.0563], ["Ga", 0.3342, 0.0007, 0.0558], ["Ga", 0.1668, 0.1666, 0.056], ["Ga", 0.3335, 0.5003, 0.057], ["Ga", 0.4996, 0.8341, 0.0564], ["Ga", 0.5011, 0.3332, 0.0562], ["Ga", 0.6677, 0.6662, 0.057], ["Ga", 0.8352, 0.0015, 0.056], ["Ga", 0.6674, 0.1662, 0.0543], ["Ga", 0.8332, 0.4991, 0.0558], ["Ga", 0.0006, 0.8339, 0.0565], ["Ga", 0.9983, 0.3321, 0.0557], ["N", 0.0, 0.5, 0.0701], ["N", 0.1667, 0.8333, 0.0701], ["N", 0.0, 0.0, 0.0701], ["N", 0.1667, 0.3333, 0.0701], ["N", 0.3333, 0.6667, 0.0701], ["N", 0.3333, 0.1667, 0.0701], ["N", 0.5, 0.5, 0.0701], ["N", 0.6667, 0.8333, 0.0701], ["N", 0.5, 0.0, 0.0701], ["N", 0.6667, 0.3333, 0.0701], ["N", 0.8333, 0.6667, 0.0701], ["N", 0.8333, 0.1667, 0.0701], ["Ga", 0.0, 0.5, 0.1125], ["Ga", 0.1667, 0.8333, 0.1125], ["Ga", 0.0, 0.0, 0.1125], ["Ga", 0.1667, 0.3333, 0.1125], ["Ga", 0.3333, 0.6667, 0.1125], ["Ga", 0.3333, 0.1667, 0.1125], ["Ga", 0.5, 0.5, 0.1125], ["Ga", 0.6667, 0.8333, 0.1125], ["Ga", 0.5, 0.0, 0.1125], ["Ga", 0.6667, 0.3333, 0.1125], ["Ga", 0.8333, 0.6667, 0.1125], ["Ga", 0.8333, 0.1667, 0.1125], ["N", 0.1667, 0.6667, 0.1264], ["N", 0.3333, 1.0, 0.1264], ["N", 0.1667, 0.1667, 0.1264], ["N", 0.3333, 0.5, 0.1264], ["N", 0.5, 0.8333, 0.1264], ["N", 0.5, 0.3333, 0.1264], ["N", 0.6667, 0.6667, 0.1264], ["N", 0.8333, 1.0, 0.1264], ["N", 0.6667, 0.1667, 0.1264], ["N", 0.8333, 0.5, 0.1264], ["N", 0.0, 0.8333, 0.1264], ["N", 1.0, 0.3333, 0.1264], ["Ga", 0.1667, 0.6667, 0.1688], ["Ga", 0.3333, 1.0, 0.1688], ["Ga", 0.1667, 0.1667, 0.1688], ["Ga", 0.3333, 0.5, 0.1688], ["Ga", 0.5, 0.8333, 0.1688], ["Ga", 0.5, 0.3333, 0.1688], ["Ga", 0.6667, 0.6667, 0.1688], ["Ga", 0.8333, 1.0, 0.1688], ["Ga", 0.6667, 0.1667, 0.1688], ["Ga", 0.8333, 0.5, 0.1688], ["Ga", 0.0, 0.8333, 0.1688], ["Ga", 1.0, 0.3333, 0.1688], ["N", 0.0, 0.5, 0.1826], ["N", 0.1667, 0.8333, 0.1826], ["N", 0.0, 0.0, 0.1826], ["N", 0.1667, 0.3333, 0.1826], ["N", 0.3333, 0.6667, 0.1826], ["N", 0.3333, 0.1667, 0.1826], ["N", 0.5, 0.5, 0.1826], ["N", 0.6667, 0.8333, 0.1826], ["N", 0.5, 0.0, 0.1826], ["N", 0.6667, 0.3333, 0.1826], ["N", 0.8333, 0.6667, 0.1826], ["N", 0.8333, 0.1667, 0.1826], ["Ga", 0.0, 0.5, 0.225], ["Ga", 0.1667, 0.8333, 0.225], ["Ga", 0.0, 0.0, 0.225], ["Ga", 0.1667, 0.3333, 0.225], ["Ga", 0.3333, 0.6667, 0.225], ["Ga", 0.3333, 0.1667, 0.225], ["Ga", 0.5, 0.5, 0.225], ["Ga", 0.6667, 0.8333, 0.225], ["Ga", 0.5, 0.0, 0.225], ["Ga", 0.6667, 0.3333, 0.225], ["Ga", 0.8333, 0.6667, 0.225], ["Ga", 0.8333, 0.1667, 0.225], ["N", 0.1667, 0.6667, 0.2389], ["N", 0.3333, 1.0, 0.2389], ["N", 0.1667, 0.1667, 0.2389], ["N", 0.3333, 0.5, 0.2389], ["N", 0.5, 0.8333, 0.2389], ["N", 0.5, 0.3333, 0.2389], ["N", 0.6667, 0.6667, 0.2389], ["N", 0.8333, 1.0, 0.2389], ["N", 0.6667, 0.1667, 0.2389], ["N", 0.8333, 0.5, 0.2389], ["N", 0.0, 0.8333, 0.2389], ["N", 1.0, 0.3333, 0.2389], ["H", 0.3333, 1.0, 0.261], ["H", 0.1667, 0.1667, 0.261], ["H", 0.3333, 0.5, 0.261], ["H", 0.5, 0.8333, 0.261], ["H", 0.6667, 0.6667, 0.261], ["H", 0.6667, 0.1667, 0.261], ["H", 0.8333, 0.5, 0.261], ["H", 0.0, 0.8333, 0.261], ["H", 1.0, 0.3333, 0.261], ["O", 0.1786, 0.8974, 0.6444], ["Hf", 0.6885, 0.1904, 0.678], ["O", 0.2106, 0.6951, 0.918], ["O", 0.6618, 0.8108, 0.965], ["O", 0.1755, 0.0534, 0.6898], ["O", 0.0305, 0.9967, 0.9585], ["O", 0.1595, 0.84, 0.8595], ["O", 0.6282, 0.279, 0.6437], ["O", 0.9819, 0.3193, 0.762], ["O", 0.9461, 0.6885, 0.7042], ["O", 0.0978, 0.548, 0.7198], ["O", 0.1113, 0.1835, 0.9204], ["O", 0.6914, 0.7632, 0.8611], ["Hf", 0.1749, 0.4928, 0.9327], ["O", 0.4948, 0.2101, 0.763], ["Hf", 0.5507, 0.6887, 0.9356], ["O", 0.0931, 0.2965, 0.816], ["O", 0.4861, 0.9824, 0.6487], ["Hf", 0.8245, 0.996, 0.6673], ["O", 0.1538, 0.5513, 0.7803], ["O", 0.9771, 0.9194, 0.8921], ["Hf", 0.9369, 0.4906, 0.8834], ["O", 0.6352, 0.2834, 0.8239], ["O", 0.166, 0.3731, 0.9634], ["Hf", 0.21, 0.2506, 0.6856], ["Hf", 0.9771, 0.3994, 0.8043], ["Hf", 0.9229, 0.5102, 0.6936], ["O", 0.3582, 0.0873, 0.8482], ["O", 0.8848, 0.6909, 0.647], ["O", 0.4174, 0.3053, 0.8993], ["O", 0.313, 0.824, 0.7569], ["Hf", 0.8179, 0.7263, 0.8918], ["Ge", 0.2964, 0.7249, 0.7868], ["O", 0.6921, 0.3977, 0.6891], ["Ge", 0.783, 0.8472, 0.7318], ["O", 0.5085, 0.1342, 0.6992], ["O", 0.6089, 0.7654, 0.7401], ["Hf", 0.484, 0.5954, 0.762], ["O", 0.2806, 0.408, 0.7698], ["Ge", 0.5377, 0.3586, 0.6641], ["O", 0.3411, 0.2069, 0.9595], ["Hf", 0.371, 0.9107, 0.8448], ["O", 0.2231, 0.7546, 0.817], ["Ge", 0.1926, 0.1012, 0.9379], ["O", 0.731, 0.0466, 0.7001], ["O", 0.1396, 0.3226, 0.7205], ["Hf", 0.4549, 0.1726, 0.8048], ["Hf", 0.9084, 0.0461, 0.9266], ["O", 0.4561, 0.9697, 0.9579], ["Hf", 0.0173, 0.6951, 0.8307], ["O", 0.0555, 0.0186, 0.8338], ["Hf", 0.9679, 0.1354, 0.8462], ["O", 0.2404, 0.0205, 0.9118], ["O", 0.5814, 0.499, 0.7486], ["Hf", 0.9443, 0.95, 0.7915], ["O", 0.8424, 0.076, 0.8833], ["O", 0.9767, 0.4938, 0.6538], ["O", 0.415, 0.4909, 0.853], ["O", 0.85, 0.1258, 0.9569], ["Ge", 0.0124, 0.6739, 0.9468], ["O", 0.1215, 0.1079, 0.7772], ["O", 0.3581, 0.2823, 0.8107], ["O", 0.1949, 0.3254, 0.6494], ["Hf", 0.0071, 0.8341, 0.6742], ["Hf", 0.5287, 0.3865, 0.936], ["O", 0.9926, 0.1391, 0.6895], ["Ge", 0.6967, 0.2217, 0.8514], ["O", 0.2147, 0.8421, 0.6952], ["O", 0.6505, 0.3445, 0.9581], ["O", 0.6414, 0.5795, 0.9151], ["O", 0.7967, 0.1453, 0.6463], ["O", 0.8469, 0.3031, 0.7059], ["Hf", 0.9179, 0.1846, 0.7247], ["O", 0.867, 0.0118, 0.7499], ["O", 0.4942, 0.5103, 0.9621], ["Hf", 0.3292, 0.0226, 0.6747], ["O", 0.7344, 0.8467, 0.9133], ["Hf", 0.1763, 0.0291, 0.871], ["O", 0.8652, 0.6273, 0.8603], ["O", 0.9644, 0.9685, 0.6454], ["O", 0.3572, 0.6724, 0.9593], ["O", 0.1713, 0.8186, 0.9604], ["Hf", 0.2827, 0.7394, 0.7182], ["Ge", 0.3276, 0.3784, 0.8823], ["O", 0.8718, 0.6818, 0.962], ["O", 0.4441, 0.9856, 0.807], ["O", 0.8349, 0.854, 0.6959], ["Ge", 0.1591, 0.4528, 0.7466], ["O", 0.7764, 0.4527, 0.7454], ["Ge", 0.4769, 0.8183, 0.6597], ["O", 0.0228, 0.5263, 0.9596], ["O", 0.8349, 0.0033, 0.8161], ["O", 0.3351, 0.6742, 0.6456], ["O", 0.7477, 0.3329, 0.881], ["O", 0.4336, 0.6929, 0.7959], ["Hf", 0.6373, 0.9039, 0.8808], ["O", 0.9313, 0.7678, 0.8036], ["O", 0.1782, 0.2306, 0.8672], ["O", 0.4594, 0.815, 0.6964], ["Hf", 0.7788, 0.5887, 0.7746], ["O", 0.8519, 0.2429, 0.8341], ["O", 0.6391, 0.8399, 0.6468], ["Hf", 0.5337, 0.6604, 0.8329], ["O", 0.3367, 0.5004, 0.909], ["O", 0.8949, 0.5241, 0.7989], ["Ge", 0.2132, 0.2687, 0.7946], ["O", 0.5539, 0.5014, 0.6458], ["O", 0.5849, 0.0498, 0.8637], ["Ge", 0.3507, 0.8167, 0.9393], ["O", 0.0285, 0.5181, 0.8439], ["O", 0.4938, 0.8264, 0.9135], ["O", 0.8594, 0.7794, 0.7556], ["O", 0.9412, 0.6393, 0.9113], ["O", 0.3327, 0.5935, 0.736], ["O", 0.6238, 0.6164, 0.798], ["O", 0.0288, 0.4042, 0.903], ["Hf", 0.58, 0.3347, 0.73], ["O", 0.3686, 0.1999, 0.6487], ["O", 0.4317, 0.3368, 0.6969], ["O", 0.4737, 0.7924, 0.8516]]}, "structure_after_r2scan": {"lattice_angstrom": [[9.567, 5.524, 0.0], [-9.567, 5.524, 0.0], [0.0, 0.0, 46.168]], "sites_fractional": [["Ga", 0.992, 0.5004, 0.6147], ["Ga", 0.1646, 0.8382, 0.6071], ["Ga", 0.9979, 0.9966, 0.606], ["Ga", 0.1678, 0.3332, 0.6105], ["Ga", 0.3259, 0.6629, 0.6062], ["Ga", 0.3347, 0.1716, 0.6077], ["Ga", 0.5029, 0.5015, 0.6077], ["Ga", 0.6612, 0.8323, 0.6053], ["Ga", 0.4987, 0.0021, 0.6066], ["Ga", 0.6625, 0.3304, 0.6051], ["Ga", 0.8351, 0.6692, 0.609], ["Ga", 0.8311, 0.1693, 0.6063], ["N", 0.1575, 0.6646, 0.5957], ["N", 0.3351, 0.0048, 0.5936], ["N", 0.1654, 0.1666, 0.5945], ["N", 0.3332, 0.4987, 0.5945], ["N", 0.4948, 0.8334, 0.5931], ["N", 0.498, 0.3346, 0.5924], ["N", 0.6683, 0.6697, 0.594], ["N", 0.8302, 0.0008, 0.5935], ["N", 0.6644, 0.1646, 0.5923], ["N", 0.8311, 0.4991, 0.5951], ["N", 0.9986, 0.8332, 0.5922], ["N", 0.0016, 0.3384, 0.5966], ["Ga", 0.1636, 0.6655, 0.5526], ["Ga", 0.3335, 0.0009, 0.5514], ["Ga", 0.1669, 0.1672, 0.552], ["Ga", 0.3333, 0.4991, 0.552], ["Ga", 0.4991, 0.8335, 0.551], ["Ga", 0.4994, 0.3334, 0.5509], ["Ga", 0.6675, 0.6666, 0.5516], ["Ga", 0.8331, 0.0003, 0.5512], ["Ga", 0.6662, 0.1661, 0.5507], ["Ga", 0.8346, 0.5007, 0.5525], ["Ga", 0.9996, 0.833, 0.551], ["Ga", 0.0014, 0.3358, 0.5531], ["N", 0.0, 0.5, 0.5376], ["N", 0.1667, 0.8333, 0.5376], ["N", 0.0, 0.0, 0.5376], ["N", 0.1667, 0.3333, 0.5376], ["N", 0.3333, 0.6667, 0.5376], ["N", 0.3333, 0.1667, 0.5376], ["N", 0.5, 0.5, 0.5376], ["N", 0.6667, 0.8333, 0.5376], ["N", 0.5, 0.0, 0.5376], ["N", 0.6667, 0.3333, 0.5376], ["N", 0.8333, 0.6667, 0.5376], ["N", 0.8333, 0.1667, 0.5376], ["Ga", 0.0, 0.5, 0.4952], ["Ga", 0.1667, 0.8333, 0.4952], ["Ga", 0.0, 0.0, 0.4952], ["Ga", 0.1667, 0.3333, 0.4952], ["Ga", 0.3333, 0.6667, 0.4952], ["Ga", 0.3333, 0.1667, 0.4952], ["Ga", 0.5, 0.5, 0.4952], ["Ga", 0.6667, 0.8333, 0.4952], ["Ga", 0.5, 0.0, 0.4952], ["Ga", 0.6667, 0.3333, 0.4952], ["Ga", 0.8333, 0.6667, 0.4952], ["Ga", 0.8333, 0.1667, 0.4952], ["N", 0.1667, 0.6667, 0.4814], ["N", 0.3333, 1.0, 0.4814], ["N", 0.1667, 0.1667, 0.4814], ["N", 0.3333, 0.5, 0.4814], ["N", 0.5, 0.8333, 0.4814], ["N", 0.5, 0.3333, 0.4814], ["N", 0.6667, 0.6667, 0.4814], ["N", 0.8333, 1.0, 0.4814], ["N", 0.6667, 0.1667, 0.4814], ["N", 0.8333, 0.5, 0.4814], ["N", 0.0, 0.8333, 0.4814], ["N", 1.0, 0.3333, 0.4814], ["Ga", 0.1667, 0.6667, 0.439], ["Ga", 0.3333, 1.0, 0.439], ["Ga", 0.1667, 0.1667, 0.439], ["Ga", 0.3333, 0.5, 0.439], ["Ga", 0.5, 0.8333, 0.439], ["Ga", 0.5, 0.3333, 0.439], ["Ga", 0.6667, 0.6667, 0.439], ["Ga", 0.8333, 1.0, 0.439], ["Ga", 0.6667, 0.1667, 0.439], ["Ga", 0.8333, 0.5, 0.439], ["Ga", 0.0, 0.8333, 0.439], ["Ga", 1.0, 0.3333, 0.439], ["N", 0.0, 0.5, 0.4251], ["N", 0.1667, 0.8333, 0.4251], ["N", 0.0, 0.0, 0.4251], ["N", 0.1667, 0.3333, 0.4251], ["N", 0.3333, 0.6667, 0.4251], ["N", 0.3333, 0.1667, 0.4251], ["N", 0.5, 0.5, 0.4251], ["N", 0.6667, 0.8333, 0.4251], ["N", 0.5, 0.0, 0.4251], ["N", 0.6667, 0.3333, 0.4251], ["N", 0.8333, 0.6667, 0.4251], ["N", 0.8333, 0.1667, 0.4251], ["Ga", 0.0, 0.5, 0.3827], ["Ga", 0.1667, 0.8333, 0.3827], ["Ga", 0.0, 0.0, 0.3827], ["Ga", 0.1667, 0.3333, 0.3827], ["Ga", 0.3333, 0.6667, 0.3827], ["Ga", 0.3333, 0.1667, 0.3827], ["Ga", 0.5, 0.5, 0.3827], ["Ga", 0.6667, 0.8333, 0.3827], ["Ga", 0.5, 0.0, 0.3827], ["Ga", 0.6667, 0.3333, 0.3827], ["Ga", 0.8333, 0.6667, 0.3827], ["Ga", 0.8333, 0.1667, 0.3827], ["N", 0.1667, 0.6667, 0.3688], ["N", 0.3333, 1.0, 0.3688], ["N", 0.1667, 0.1667, 0.3688], ["N", 0.3333, 0.5, 0.3688], ["N", 0.5, 0.8333, 0.3688], ["N", 0.5, 0.3333, 0.3688], ["N", 0.6667, 0.6667, 0.3688], ["N", 0.8333, 1.0, 0.3688], ["N", 0.6667, 0.1667, 0.3688], ["N", 0.8333, 0.5, 0.3688], ["N", 0.0, 0.8333, 0.3688], ["N", 1.0, 0.3333, 0.3688], ["H", 0.3333, 1.0, 0.3468], ["H", 0.1667, 0.1667, 0.3468], ["H", 0.3333, 0.5, 0.3468], ["H", 0.5, 0.8333, 0.3468], ["H", 0.6667, 0.6667, 0.3468], ["H", 0.6667, 0.1667, 0.3468], ["H", 0.8333, 0.5, 0.3468], ["H", 0.0, 0.8333, 0.3468], ["H", 1.0, 0.3333, 0.3468], ["Ga", 0.0012, 0.4976, 0.0005], ["Ga", 0.1699, 0.8344, 0.0016], ["Ga", 0.0037, 0.9979, 0.9995], ["Ga", 0.1668, 0.3354, 0.001], ["Ga", 0.337, 0.6651, 0.0012], ["Ga", 0.3361, 0.1718, 0.0003], ["Ga", 0.502, 0.5017, 0.0022], ["Ga", 0.6688, 0.8315, 0.0033], ["Ga", 0.4974, 0.9959, 0.9976], ["Ga", 0.6684, 0.3333, 0.9976], ["Ga", 0.8396, 0.6676, 0.0002], ["Ga", 0.8357, 0.1598, 0.9957], ["N", 0.1698, 0.6656, 0.0142], ["N", 0.3359, 0.0041, 0.0133], ["N", 0.1675, 0.1676, 0.0135], ["N", 0.3354, 0.5007, 0.0152], ["N", 0.5001, 0.8341, 0.0145], ["N", 0.503, 0.3339, 0.0139], ["N", 0.6722, 0.664, 0.015], ["N", 0.8386, 0.9995, 0.0137], ["N", 0.668, 0.1633, 0.0104], ["N", 0.8342, 0.4968, 0.0135], ["N", 0.0048, 0.8353, 0.0148], ["N", 0.9946, 0.3284, 0.0134], ["Ga", 0.1669, 0.6662, 0.0564], ["Ga", 0.3343, 0.001, 0.0559], ["Ga", 0.1666, 0.1666, 0.056], ["Ga", 0.3334, 0.5002, 0.0569], ["Ga", 0.4995, 0.8339, 0.0564], ["Ga", 0.5009, 0.3332, 0.0561], ["Ga", 0.6679, 0.666, 0.0568], ["Ga", 0.8351, 0.0014, 0.0559], ["Ga", 0.6674, 0.1662, 0.0543], ["Ga", 0.8329, 0.4992, 0.0558], ["Ga", 0.0003, 0.8339, 0.0565], ["Ga", 0.9981, 0.332, 0.0557], ["N", 0.0, 0.5, 0.0701], ["N", 0.1667, 0.8333, 0.0701], ["N", 0.0, 0.0, 0.0701], ["N", 0.1667, 0.3333, 0.0701], ["N", 0.3333, 0.6667, 0.0701], ["N", 0.3333, 0.1667, 0.0701], ["N", 0.5, 0.5, 0.0701], ["N", 0.6667, 0.8333, 0.0701], ["N", 0.5, 0.0, 0.0701], ["N", 0.6667, 0.3333, 0.0701], ["N", 0.8333, 0.6667, 0.0701], ["N", 0.8333, 0.1667, 0.0701], ["Ga", 0.0, 0.5, 0.1125], ["Ga", 0.1667, 0.8333, 0.1125], ["Ga", 0.0, 0.0, 0.1125], ["Ga", 0.1667, 0.3333, 0.1125], ["Ga", 0.3333, 0.6667, 0.1125], ["Ga", 0.3333, 0.1667, 0.1125], ["Ga", 0.5, 0.5, 0.1125], ["Ga", 0.6667, 0.8333, 0.1125], ["Ga", 0.5, 0.0, 0.1125], ["Ga", 0.6667, 0.3333, 0.1125], ["Ga", 0.8333, 0.6667, 0.1125], ["Ga", 0.8333, 0.1667, 0.1125], ["N", 0.1667, 0.6667, 0.1264], ["N", 0.3333, 1.0, 0.1264], ["N", 0.1667, 0.1667, 0.1264], ["N", 0.3333, 0.5, 0.1264], ["N", 0.5, 0.8333, 0.1264], ["N", 0.5, 0.3333, 0.1264], ["N", 0.6667, 0.6667, 0.1264], ["N", 0.8333, 1.0, 0.1264], ["N", 0.6667, 0.1667, 0.1264], ["N", 0.8333, 0.5, 0.1264], ["N", 0.0, 0.8333, 0.1264], ["N", 1.0, 0.3333, 0.1264], ["Ga", 0.1667, 0.6667, 0.1688], ["Ga", 0.3333, 1.0, 0.1688], ["Ga", 0.1667, 0.1667, 0.1688], ["Ga", 0.3333, 0.5, 0.1688], ["Ga", 0.5, 0.8333, 0.1688], ["Ga", 0.5, 0.3333, 0.1688], ["Ga", 0.6667, 0.6667, 0.1688], ["Ga", 0.8333, 1.0, 0.1688], ["Ga", 0.6667, 0.1667, 0.1688], ["Ga", 0.8333, 0.5, 0.1688], ["Ga", 0.0, 0.8333, 0.1688], ["Ga", 1.0, 0.3333, 0.1688], ["N", 0.0, 0.5, 0.1826], ["N", 0.1667, 0.8333, 0.1826], ["N", 0.0, 0.0, 0.1826], ["N", 0.1667, 0.3333, 0.1826], ["N", 0.3333, 0.6667, 0.1826], ["N", 0.3333, 0.1667, 0.1826], ["N", 0.5, 0.5, 0.1826], ["N", 0.6667, 0.8333, 0.1826], ["N", 0.5, 0.0, 0.1826], ["N", 0.6667, 0.3333, 0.1826], ["N", 0.8333, 0.6667, 0.1826], ["N", 0.8333, 0.1667, 0.1826], ["Ga", 0.0, 0.5, 0.225], ["Ga", 0.1667, 0.8333, 0.225], ["Ga", 0.0, 0.0, 0.225], ["Ga", 0.1667, 0.3333, 0.225], ["Ga", 0.3333, 0.6667, 0.225], ["Ga", 0.3333, 0.1667, 0.225], ["Ga", 0.5, 0.5, 0.225], ["Ga", 0.6667, 0.8333, 0.225], ["Ga", 0.5, 0.0, 0.225], ["Ga", 0.6667, 0.3333, 0.225], ["Ga", 0.8333, 0.6667, 0.225], ["Ga", 0.8333, 0.1667, 0.225], ["N", 0.1667, 0.6667, 0.2389], ["N", 0.3333, 1.0, 0.2389], ["N", 0.1667, 0.1667, 0.2389], ["N", 0.3333, 0.5, 0.2389], ["N", 0.5, 0.8333, 0.2389], ["N", 0.5, 0.3333, 0.2389], ["N", 0.6667, 0.6667, 0.2389], ["N", 0.8333, 1.0, 0.2389], ["N", 0.6667, 0.1667, 0.2389], ["N", 0.8333, 0.5, 0.2389], ["N", 0.0, 0.8333, 0.2389], ["N", 1.0, 0.3333, 0.2389], ["H", 0.3333, 1.0, 0.261], ["H", 0.1667, 0.1667, 0.261], ["H", 0.3333, 0.5, 0.261], ["H", 0.5, 0.8333, 0.261], ["H", 0.6667, 0.6667, 0.261], ["H", 0.6667, 0.1667, 0.261], ["H", 0.8333, 0.5, 0.261], ["H", 0.0, 0.8333, 0.261], ["H", 1.0, 0.3333, 0.261], ["O", 0.1761, 0.897, 0.6446], ["Hf", 0.6857, 0.1916, 0.6774], ["O", 0.196, 0.6924, 0.9196], ["O", 0.6549, 0.8047, 0.9651], ["O", 0.1719, 0.0552, 0.6896], ["O", 0.0277, 0.9965, 0.9586], ["O", 0.1505, 0.8358, 0.8598], ["O", 0.6223, 0.2786, 0.6436], ["O", 0.973, 0.3176, 0.7621], ["O", 0.9503, 0.6963, 0.704], ["O", 0.0919, 0.5492, 0.7204], ["O", 0.1067, 0.1825, 0.9201], ["O", 0.6835, 0.76, 0.8614], ["Hf", 0.1677, 0.4855, 0.9331], ["O", 0.5079, 0.2093, 0.7629], ["Hf", 0.5434, 0.6842, 0.9357], ["O", 0.0843, 0.292, 0.816], ["O", 0.4845, 0.9827, 0.6491], ["Hf", 0.8213, 0.9975, 0.6672], ["O", 0.1454, 0.5496, 0.7809], ["O", 0.9696, 0.9162, 0.8931], ["Hf", 0.9306, 0.4881, 0.883], ["O", 0.6278, 0.281, 0.8245], ["O", 0.1635, 0.3663, 0.9632], ["Hf", 0.2029, 0.2512, 0.6858], ["Hf", 0.9681, 0.3958, 0.8043], ["Hf", 0.9139, 0.512, 0.6951], ["O", 0.3503, 0.083, 0.8482], ["O", 0.8797, 0.6945, 0.6469], ["O", 0.4119, 0.3032, 0.8992], ["O", 0.3081, 0.8233, 0.7571], ["Hf", 0.8109, 0.723, 0.892], ["Ge", 0.2892, 0.7232, 0.787], ["O", 0.6869, 0.4028, 0.6885], ["Ge", 0.7738, 0.8443, 0.7312], ["O", 0.507, 0.139, 0.699], ["O", 0.5995, 0.7535, 0.7392], ["Hf", 0.4757, 0.5906, 0.7629], ["O", 0.2706, 0.4048, 0.7702], ["Ge", 0.532, 0.3592, 0.6641], ["O", 0.3374, 0.2047, 0.9594], ["Hf", 0.3631, 0.9076, 0.8448], ["O", 0.215, 0.7543, 0.8168], ["Ge", 0.1877, 0.1003, 0.9378], ["O", 0.7247, 0.0465, 0.6993], ["O", 0.1322, 0.3224, 0.7209], ["Hf", 0.4526, 0.1685, 0.8039], ["Hf", 0.9032, 0.0437, 0.9259], ["O", 0.4587, 0.9678, 0.9582], ["Hf", 0.0091, 0.6924, 0.8305], ["O", 0.0446, 0.0118, 0.8342], ["Hf", 0.9596, 0.1313, 0.846], ["O", 0.2339, 0.0176, 0.9119], ["O", 0.5673, 0.4834, 0.7522], ["Hf", 0.932, 0.9446, 0.7911], ["O", 0.835, 0.0725, 0.8833], ["O", 0.9649, 0.4904, 0.6547], ["O", 0.4078, 0.4863, 0.8524], ["O", 0.8469, 0.1231, 0.9568], ["Ge", 0.022, 0.6749, 0.9453], ["O", 0.1072, 0.1037, 0.7769], ["O", 0.3491, 0.2718, 0.809], ["O", 0.1879, 0.3254, 0.6495], ["Hf", 0.0045, 0.8376, 0.6737], ["Hf", 0.5241, 0.3828, 0.9359], ["O", 0.9868, 0.1391, 0.69], ["Ge", 0.689, 0.2191, 0.852], ["O", 0.2198, 0.8474, 0.6956], ["O", 0.6457, 0.3422, 0.9584], ["O", 0.636, 0.5768, 0.9153], ["O", 0.7956, 0.1472, 0.646], ["O", 0.8383, 0.3023, 0.7064], ["Hf", 0.9099, 0.1842, 0.7249], ["O", 0.8529, 0.0078, 0.7497], ["O", 0.4892, 0.506, 0.962], ["Hf", 0.3267, 0.0252, 0.6749], ["O", 0.7256, 0.8431, 0.9134], ["Hf", 0.1696, 0.026, 0.8708], ["O", 0.8586, 0.6262, 0.8602], ["O", 0.9638, 0.9747, 0.6452], ["O", 0.3502, 0.6679, 0.9593], ["O", 0.1768, 0.8213, 0.961], ["Hf", 0.2795, 0.7385, 0.7185], ["Ge", 0.3216, 0.3752, 0.882], ["O", 0.8821, 0.683, 0.9618], ["O", 0.439, 0.9816, 0.8071], ["O", 0.8293, 0.8543, 0.6956], ["Ge", 0.1513, 0.4526, 0.7469], ["O", 0.7788, 0.4676, 0.7421], ["Ge", 0.4745, 0.8178, 0.6601], ["O", 0.0235, 0.5239, 0.9599], ["O", 0.8252, 0.0, 0.8159], ["O", 0.3327, 0.6746, 0.6457], ["O", 0.7408, 0.3309, 0.8815], ["O", 0.4248, 0.6894, 0.7963], ["Hf", 0.6285, 0.9, 0.8811], ["O", 0.9246, 0.7642, 0.8028], ["O", 0.172, 0.2278, 0.8667], ["O", 0.4569, 0.8099, 0.6968], ["Hf", 0.772, 0.5876, 0.7745], ["O", 0.8442, 0.2403, 0.8348], ["O", 0.6366, 0.8408, 0.6466], ["Hf", 0.5263, 0.6588, 0.8331], ["O", 0.33, 0.4982, 0.9086], ["O", 0.8829, 0.5179, 0.7986], ["Ge", 0.2036, 0.2638, 0.7943], ["O", 0.5464, 0.5019, 0.646], ["O", 0.578, 0.0471, 0.8641], ["Ge", 0.3447, 0.815, 0.9401], ["O", 0.0214, 0.5163, 0.8435], ["O", 0.4817, 0.8205, 0.9136], ["O", 0.8503, 0.7777, 0.7553], ["O", 0.9351, 0.6349, 0.911], ["O", 0.3263, 0.5923, 0.737], ["O", 0.6201, 0.6214, 0.7985], ["O", 0.0219, 0.4026, 0.9031], ["Hf", 0.5774, 0.3346, 0.7295], ["O", 0.3643, 0.2012, 0.6485], ["O", 0.4258, 0.3364, 0.6974], ["O", 0.4663, 0.79, 0.852]]}, "definitions": "The barrier for holes is the channel's valence edge less the insulator's, and that for electrons is the insulator's conduction edge less the channel's. By our own rule, the glass's valence edge passes over one filled level for every 20 anions, which in oxides usually puts it 0.2 to 0.7 eV under the highest, and with nitrogen can put it further. Its conduction edge passes over up to as many empty levels that are spread over fewer than ten atoms.", "run_times": ["r²SCAN and HSE06 on the channel's crystal (4 atoms): 11 s on 16 vCPUs (Intel Xeon).", "melt, quench and vibrations of the glass with PET-MAD, 6 runs (102 atoms): 838 to 933 s each on 4 vCPUs (Intel Xeon).", "r²SCAN relaxation of the glass in the DFT code, 6 runs (102 atoms): 213 to 309 s each on 16 vCPUs (AMD EPYC).", "levels of the glass in the DFT code, once with HSE06 and twice with dielectric-dependent PBE0, 6 runs (102 atoms): 456 to 827 s each on 16 vCPUs (AMD EPYC, Intel Xeon).", "melt and quench of the insulator on the channel with PET-MAD, 10 runs (288 atoms): 649 to 4,787 s each on 16 vCPUs (AMD EPYC, Intel Xeon).", "r²SCAN relaxation of the stack in the DFT code, 10 runs (378 atoms): 371 to 829 s each on 16 vCPUs (AMD EPYC, Intel Xeon)."]}